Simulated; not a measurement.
{"formula": "LuVO4", "space_group": "I4_1/amd", "property": "point defect", "of": {"defect": "Zr on Lu's site"}, "method": {"name": "r²SCAN supercell at one k-point, searched from several starting structures in PBEsol, corrected for its size, and set against HSE06's band edges", "program": "VASP 6.6.1, with our DFT code for the band edges and the permittivity, and pydefect 0.10.1 for the correction", "known_error": "Twenty donors' levels were 0.15 eV from measured ones on average, but the seven deeper than 0.1 eV were 0.4 off and the worst 1.4; formation energies were 0.5 eV off for Schottky and Frenkel pairs, nearly all in halides, and a like calculation of neutral oxygen vacancies was 0.8 eV off."}, "notes": ["Charges from +1 to −1 were calculated, in a supercell of 72 atoms whose images lie 9.9 Å apart. There, at one mean-value k-point, away from Γ, VASP relaxed eight defect structures with PBEsol, and then, with r²SCAN, the best at each charge that the defect held. A relaxation stops, often at its first step in the second functional, once it is predicted to gain under 4 meV more in the first or 8 meV in the second, and that gain is counted. One that runs out of steps may have up to 50 meV left. The size correction (after Kumagai and Oba) uses a static permittivity of 9.4 to 16.0 by axis.", "Only the nearest neighbours are listed, so longer bonds may be left out. In such a compound of V, HSE06's gap may be too wide as well as too narrow, and the levels' depths err with it. The edges' error also passes into the formation energies of charged states, and of those with a shallow or localised carrier.", "The remaining notes are on the crystal's structure and ground state.", "In our tests on thirteen oxides of pentavalent V, the gap in r²SCAN was from 13% narrower than the measured one to 30% wider, and more often wider."], "caution": "Some of these results are doubtful; see the notes after them.", "values": {"host_band_gap_eV": 4.48, "stable_charges": [1, 0], "further_charges_may_be_stable": true, "transition_levels": [{"charges": "+1/0", "above_valence_band_eV": 3.66, "below_conduction_band_eV": 0.81, "kind": "electron localised at the defect"}], "formation_energy_with_fermi_level_at_valence_band_top_eV": {"+1": -3.22, "0": 0.44}, "formation_energy_with_fermi_level_in_mid_gap_eV": -0.98, "growth_for_these_energies": {"favours_the_defect": "most", "chemical_potentials_from_elements_at_0_K_eV": {"Zr": -7.33, "Lu": -7.72}, "in_equilibrium_with": ["solid V₉O₁₇", "solid V₆O₁₃ from the Materials Project", "solid ZrO₂ from the Materials Project"]}, "unpaired_electrons": {"+1": 0, "0": 1}, "capture_of_a_carrier": {"charge_before": 0, "captures": "hole", "zero_phonon_line_eV": 3.66, "relaxation_energy_eV": 0.91, "mean_phonon_energy_meV": 77, "huang_rhys_factor": 11.9, "classical_barrier_to_nonradiative_capture_eV": 2.08, "emission_peak_if_radiative_eV": 2.75, "emission_width_at_300_K_eV": 0.66}}, "structure": {"origin_choice": 2, "cell": {"a": 7.016, "c": 6.215}, "sites": [["Lu", "4a", 0, 0.75, 0.125], ["V", "4b", 0, 0.25, 0.375], ["O", "16h", 0, 0.0631, 0.1996]], "relaxed_in": "r²SCAN", "starting_structure": "a measured one from the Crystallography Open Database"}, "ground_state": {"method": "r²SCAN", "program": "our DFT code", "energy_above_hull_meV_per_atom": 0, "magnetic_order": "none"}, "notes_on_the_results": {"notes": ["Aligned by the mean electrostatic potential, HSE06's valence-band top lies 0.68 eV below r²SCAN's, and its conduction-band bottom 0.51 eV above r²SCAN's, whose gap is 3.28 eV with the supercell's settings. Unless it is said below, a deep level stays put while those edges move, so its depth changes by that edge's shift.", "At the level (+1/0) the electron is localised on a single V (one with 4 O neighbours). Its energy is taken from the orbital that it fills, in the distorted cell with that orbital empty, since r²SCAN would spread it out, and moves with the conduction-band bottom from r²SCAN to HSE06. It isn't known whether the defect can turn negative, since no starting structure put a second electron into the first one's distortion.", "At a charge of +1, it has 8 O at 2.15 to 2.32 Å, where Lu had 8 O at 2.24 to 2.41 Å. At a charge of 0 the defect has the localised electron. 80% of its orbital is on one V. The V's 4 bonds to O, of 1.71 Å, lengthen by between 0.02 and 0.09 Å.", "At a charge of 0 the defect can capture a hole from the valence-band top, which frees 3.66 eV. The atoms then move, by 2.0 amu^½ Å in mass-weighted distance, and give 0.91 eV to phonons, so the emission peaks at 2.75 eV. Of that relaxation, 0.27 eV is the correction for the cell's size, mostly for the ions' polarisation beyond it. The motion and its forces are only those within the cell. By the forces that set off that motion, the phonons' mean energy is 77 meV, and so the Huang–Rhys factor is 12. That makes the band 0.62 eV wide at half its height in the cold, and 0.66 eV at 300 K. The two states' parabolas cross 2.1 eV up, which is the classical barrier to capture without light. Any error in HSE06's gap passes into these energies. Stiff modes rule the phonons' mean energy, so the Huang–Rhys factor is a lower bound. The hole is taken from its band's edge, though by this method it first traps itself in this crystal, by perhaps 0.29 eV, which would lower the zero-phonon line by as much. In our tests in GaN, this method's emission peaks were 0.15 to 0.9 eV too low.", "Where Zr has a partly filled d or f shell, its levels are less sure, since r²SCAN misplaces such a shell. At a charge of −1 the extra electrons spread widely from each of the search's usual starting structures that settled in PBEsol, whose conduction band lies too low. So four distorted starting structures were relaxed again at a k-point where that band lies 0.26 eV higher. None gave a settled structure with those electrons localised in the gap. A DX centre isn't ruled out.", "By this method an electron also traps itself in the perfect crystal, by 0.24 eV, so no more than the rest of its depth binds it to the defect.", "O₂ is taken as no richer than at 1000 K and 1 bar, and all else is at 0 K. With the Fermi level less than 3.22 eV above the valence-band top its energy is below zero, so it would form until it had pushed the Fermi level back."]}, "run_times": {"this_property": ["Our DFT code, r²SCAN single point (12 atoms, 4×4×4 k-mesh): 7 s on 4 vCPUs (AMD EPYC).", "Our DFT code, HSE06 single point (12 atoms, 32 k-points): 12 s on 16 vCPUs (AMD EPYC).", "Our DFT code, r²SCAN single point with band energies (12 atoms, 5×5×5 k-mesh, bands at 4 k-points): 6 s on 4 vCPUs (AMD EPYC).", "Our DFT code, r²SCAN DFPT Γ-point phonons, permittivity and Born charges with their ground state (12 atoms, 4×4×4 k-mesh, further k-points of its own for the field's response): 11 s on 16 vCPUs (AMD EPYC).", "pydefect, finite-size charge corrections, 12 runs: 2 to 3 s each on 4 vCPUs, summing to 27 s.", "Its runs, timed or not, include those on the perfect crystal, and any on an element, but not those behind its hull of competing phases."]}}